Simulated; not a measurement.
{"formula": "Rb5IO6", "space_group": "C2/m", "property": "spin–orbit splittings at the band edges", "method": {"name": "r²SCAN with spin–orbit coupling", "program": "dft", "known_error": "In our tests on 11 semiconductors with no atom heavier than tellurium, r²SCAN's split-off energies were typically 5% under the measured ones (in Carrier and Wei, arXiv:cond-mat/0403409), while its gaps are usually too narrow, and its spin splittings have had only one test against measurement (Sakano et al., arXiv:1205.3005)."}, "notes": ["The bands, and so the gap, were made self-consistent with spin–orbit coupling, with no atom moved.", "The crystal has an inversion, which with time reversal keeps every level twofold, so no band's spins are split.", "Coordinates of k are in the reciprocal axes of the conventional cell.", "The remaining notes are on the crystal's structure and ground state.", "The gap in r²SCAN is typically 20 to 30% too narrow, by our tests."], "structure": {"cell": {"a": 6.769, "b": 11.513, "c": 6.485, "beta": 110.78}, "sites": [["Rb", "2a", 0, 0, 0], ["Rb", "4g", 0, 0.3312, 0], ["Rb", "4h", 0, 0.1657, 0.5], ["I", "2d", 0, 0.5, 0.5], ["O", "4i", 0.3317, 0, 0.6826], ["O", "8j", 0.1774, 0.3824, 0.683]], "relaxed_in": "r²SCAN", "starting_structure": "a calculated one from the Alexandria database"}, "values": {"r²SCAN_gap_without_the_coupling_eV": 2.16, "r²SCAN_gap_with_the_coupling_eV": 2.16, "valence_top_at": "near k = (0.06, 0, 0.44)", "conduction_bottom_at": "Γ", "valence_spin_splitting_meV": 0, "valence_spin_splitting_coefficient_α_eV_Å": 0, "conduction_spin_splitting_meV": 0, "conduction_spin_splitting_coefficient_α_eV_Å": 0}, "ground_state": {"method": "r²SCAN", "program": "dft", "energy_above_hull_meV_per_atom": 0, "magnetic_order": "none"}, "notes_on_the_results": {"notes": ["Without the coupling, the valence edge at the zone-boundary point k = (0, 0, 0.5) has three levels within 161 meV. With it, the second pair of levels there lies 87 meV lower than the first, and the third 162 meV lower. The closest fit to one threefold level has a split-off energy of 15 meV. That doesn't count as a value, since unrelated levels can fit so small an energy by chance.", "Without the coupling, the conduction edge isn't a threefold level that lies clear of the other bands, so it gets no split-off energy."]}, "run_times": {"this_property": ["r²SCAN+SOC single point with band energies (12 atoms, 36 k-points, with a search for the band edges over many further k-points): 13 s on 16 vCPUs (AMD EPYC)."]}}